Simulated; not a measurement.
{"formula": "Hf3N4", "space_group": "R-3m", "property": "electronic permittivity and Born charges", "method": {"name": "HSE06 perturbation theory, with the ions held, on the structure from r²SCAN", "program": "dft", "known_error": "In our tests of HSE06 on 19 crystals without moments, the electronic permittivity was typically 2% from the measured one, and at worst 35% too low."}, "notes": ["The indices and the reflectance, at normal incidence, hold well below the gap and above the vibrations, and the polarisability is by Clausius and Mossotti's relation. A single permittivity is a mean over directions, and the single index and the reflectance follow from the mean electronic permittivity. The principal indices are listed lowest first, and the birefringence is their spread.", "Tensors have x along a and y in the plane of a and b, and a Born tensor is that of the atom at its site's listed position, with a row for each direction of the field. An element's sites are numbered in the structure's order.", "The structure's stability wasn't tested in HSE06.", "The values leave out spin–orbit coupling.", "The remaining notes are on the crystal's structure and ground state.", "The gap in r²SCAN is typically 20 to 30% too narrow, by our tests."], "caution": "Some of these results are doubtful; see the notes after them.", "structure": {"cell": {"a": 3.395, "c": 25.241}, "sites": [["Hf", "3a", 0, 0, 0], ["Hf", "6c", 0, 0, 0.2219], ["N", "6c", 0, 0, 0.1322], ["N", "6c", 0, 0, 0.3781]], "relaxed_in": "r²SCAN", "starting_structure": "a calculated one from the Alexandria database"}, "values": {"electronic_permittivity": 8.06, "refractive_index": 2.84, "principal_refractive_indices": [2.713, 2.9, 2.9], "birefringence": 0.187, "reflectance_below_the_gap": 0.23, "electronic_polarisability_Å3_per_formula_unit": 14.1, "electronic_permittivity_tensor": [[8.41, 0, 0], [0, 8.41, 0], [0, 0, 7.36]], "born_charges_e": [{"site": "Hf1", "mean": 5.62, "tensor": [[6.1, 0, 0], [0, 6.1, 0], [0, 0, 4.68]]}, {"site": "Hf2", "mean": 4.83, "tensor": [[5.1, 0, 0], [0, 5.1, 0], [0, 0, 4.29]]}, {"site": "N1", "mean": -3.67, "tensor": [[-3.93, 0, 0], [0, -3.93, 0], [0, 0, -3.15]]}, {"site": "N2", "mean": -3.97, "tensor": [[-4.22, 0, 0], [0, -4.22, 0], [0, 0, -3.48]]}]}, "ground_state": {"method": "r²SCAN", "program": "dft", "energy_above_hull_meV_per_atom": 79, "magnetic_order": "none"}, "notes_on_the_results": {"notes": ["Those differ slightly, which adds to the error of any difference between the runs, and can by itself fail a check.", "The field's k-mesh was a little too coarse. So HSE06's response is corrected by two thirds of the change that r²SCAN shows from that mesh to a converged one, since HSE06's electronic permittivity changed by about that share in our tests. Uncorrected, the mean electronic permittivity is 7.87.", "Where the gap without exact exchange is narrow or closed, as it is here, HSE06's electronic permittivity can be far off.", "The remaining notes are on the crystal's structure and ground state.", "The crystal lies 79 meV per atom above another structure of this formula, one from OQMD in space group C2/m."]}, "run_times": {"this_property": ["HSE06 single point (7 atoms, 64 k-points): 10 s on 16 vCPUs (Intel Xeon).", "HSE06 DFPT permittivity and Born charges with their ground state (7 atoms, 64 k-points): 3.9 min on 16 vCPUs (Intel Xeon).", "r²SCAN DFPT permittivity and Born charges with their ground state (7 atoms, 64 k-points): 2.9 min on 4 vCPUs (Intel Xeon).", "r²SCAN DFPT permittivity and Born charges with their ground state (7 atoms, 256 k-points, further k-points of its own for the field's response): 18 s on 16 vCPUs (Intel Xeon).", "Together these used 81 vCPU-minutes."]}}